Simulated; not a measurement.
{"formula": "ZrTaFe2", "space_group": "P4/mmm", "property": "magnetocrystalline anisotropy and orbital moments", "method": {"name": "r²SCAN with spin–orbit coupling, in the projected form, by second variation, summed by tetrahedra", "program": "dft", "known_error": "On 20 ferromagnetic metals in our tests, given their measured structures and orders, it had the measured easy direction for 16 and the anisotropy constant within a factor of two for 10, but another order can reverse its sign. r²SCAN has no unique form for spins that can tilt. On 60 random magnets with small cells, in the DFT code but with smearing, older PAW data and coarser k-meshes, the spin–orbit part in its multicollinear form, which we trust less, differed from the projected form's by a median of 21%, and had the other sign for 6. In the projected form, second variation came within 10% of self-consistent runs for 56 of the 58 of those that had both."}, "notes": ["With so heavy an element, second variation can be a third off a self-consistent result.", "The anisotropy is for 0 K, and includes the dipolar energy. We haven't tested the orbital moments against measurements.", "The remaining notes are on the crystal's structure and ground state.", "r²SCAN puts the magnetic metals Cr, Fe and Co too low in energy beside many of their compounds, so one that has been made can seem unstable, most of all where that element is among its competing phases.", "r²SCAN can give a metal moments that are too large, or that the real one lacks, and can choose the wrong order."], "caution": "The crystal's structure or ground state is in some doubt; see the notes after the results.", "structure": {"cell": {"a": 3.089, "c": 6.373}, "sites": [["Zr", "1a", 0, 0, 0], ["Ta", "1b", 0, 0, 0.5], ["Fe", "2h", 0.5, 0.5, 0.2691]], "relaxed_in": "r²SCAN", "starting_structure": "a calculated one from the Alexandria database"}, "values": {"anisotropy_constant_MJ_per_m3": 1.38, "anisotropy_energy_meV_per_magnetic_atom": 0.26, "easy_axis": "b", "hard_axis": "a", "direction_is_clear_of_the_k_point_error": true, "orbital_moments_μB": {"spins along b": {"Fe": 0.032}, "spins along c": {"Fe": 0.027}}}, "ground_state": {"method": "r²SCAN", "program": "dft", "energy_above_hull_meV_per_atom": 116, "magnetic_order": "antiferromagnetic"}, "notes_on_the_results": {"notes": ["In the calculated order, spins are parallel out to 2.94 Å, and opposed in half of the Fe–Fe pairs at 3.09 Å and in none at 3.43 Å. The real crystal's pattern can be another.", "Spin–orbit coupling is added to the collinear state by second variation. In r²SCAN the spin moments within atomic spheres are Fe ±1.53 μB.", "The easiest direction is b. Spins along c cost 0.262 meV per magnetic atom more, and along a, the hardest, 0.377. The barrier between the first two is K = 1.38 MJ/m³, to within about 0.06 from the k-points and how they are summed. The order has less symmetry than the crystal, and this is for the domain whose spins are reversed by the shortest step along b and kept by that along a.", "In meV per magnetic atom, the energy along c less that along b is made of +0.294 from spin–orbit coupling in second variation with smearing, −0.011 from removing the smearing and −0.021 from the dipolar fields between the atoms (without a sample's shape). Half the change in each element's spin–orbit energy is Zr +0.019, Ta +0.533, Fe −0.240. That splits what two elements cause together equally between them, and would add up to the first part if second order were exact.", "Orbital moments are means over a site's atoms, projected on orthogonalised (Löwdin) atomic orbitals, in second variation, and positive where parallel to the atom's spin.", "The dipolar part is summed over the spin density of the run without spin–orbit coupling. It leaves out each atom's field on itself, taking an atom to be all the points that lie nearest to it. With touching spheres as the atoms, it would be −0.019 meV per magnetic atom, in place of −0.021.", "In its projected form, r²SCAN sees the spin density only along the direction that is being tested, so a tilt of the spins away from that direction has no exchange field.", "The finest k-mesh has 8,748 points. The directions' energies are summed on it by tetrahedra, which have no smearing but converge more slowly with the k-mesh. The density, the spin and orbital moments and the elements' shares have a Gaussian smearing of 0.1 eV. The PAW data and the cutoff, of 561 eV, are the defaults of the DFT code.", "The remaining notes are on the crystal's structure and ground state.", "In its magnetic order, a distortion strains the crystal by up to 1.1%, which is averaged out in the structure that is given."]}, "run_times": {"this_property": ["r²SCAN single point (8 atoms, 324 k-points, spin-polarised): 20 s on 4 vCPUs (Intel Xeon).", "NumPy and SciPy, dipolar sum over the spin density: 2 s on 4 vCPUs (Intel Xeon).", "r²SCAN single point with force-theorem magnetic anisotropy, continued from the converged state, 2 runs (8 atoms, 324 k-points, spin-polarised): 3.1 min (2,592-point k-mesh for the non-self-consistent bands) and 7.2 min (8,748-point k-mesh for the non-self-consistent bands) on 4 vCPUs (Intel Xeon).", "Together these used 43 vCPU-minutes."]}}